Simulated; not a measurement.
{"formula": "Ta2PdSe2S4", "space_group": "C2/m", "property": "relaxed structure and formation energy", "method": {"name": "r²SCAN+rVV10", "program": "dft", "known_error": "On layered crystals in our tests, it missed measured formation enthalpies by 0.08 eV per atom and volumes by 1.9% on average. Its competing phases and elements may have used any of our builds. Put on one zero, their energies agreed within 0.13 meV per atom in nine of ten, but about one magnetic run in fifty ended in another state."}, "notes": ["The values with spin–orbit coupling rest on a further run, with no atom moved. All the others leave it out.", "The hull is built from a list of measured and predicted phases of these elements, in the same method. Most of those were relaxed by a learned potential and then loosely by DFT, which in a few left the potential's cell as it was.", "In our tests the cohesive energies of 22 transition metals missed by 0.4 eV per atom on average, and a compound carries its elements' errors in proportion.", "The states at the Fermi level are averaged over about 0.1 eV.", "A label such as S1 counts that element's sites, in the structure's order.", "Our list of phases has no other structure of this formula, so none was compared."], "structure": {"cell": {"a": 12.204, "b": 3.308, "c": 10.013, "beta": 114.87}, "sites": [["Pd", "2a", 0, 0, 0], ["Ta", "4i", 0.3171, 0, 0.705], ["Se", "4i", 0.0041, 0, 0.2476], ["S", "4i", 0.2097, 0, 0.1269], ["S", "4i", 0.3336, 0, 0.4544]], "relaxed_in": "r²SCAN+rVV10", "before_relaxation": {"source": "a calculated one, made by putting other elements into a structure from the Materials Project or the Crystallography Open Database and relaxing it with the learned potential PET-OMat", "space_group": "C2/m", "cell": {"a": 14.749, "b": 3.34, "c": 10.554, "beta": 120.88}, "sites": [["Pd", "2a", 0, 0, 0], ["Ta", "4i", 0.3225, 0, 0.7059], ["Se", "4i", 0.0254, 0, 0.25], ["S", "4i", 0.1852, 0, 0.1245], ["S", "4i", 0.3161, 0, 0.4539]]}}, "values": {"formation_energy_eV_per_atom": -0.926, "energy_above_hull_meV_per_atom": 0, "cohesive_energy_eV_per_atom": 5.24, "band_gap_eV": 0.0, "states_at_fermi_level_per_eV_per_atom": 0.15, "unenhanced_sommerfeld_coefficient_mJ_per_K2_per_mol_of_atoms": 0.36, "density_g_per_cm3": 6.83, "volume_Å3_per_atom": 20.37, "magnetic_order": "none", "formation_energy_with_spin_orbit_eV_per_atom": -0.921, "band_gap_with_spin_orbit_eV": 0.0, "states_at_fermi_level_with_spin_orbit_per_eV_per_atom": 0.15, "dimensions_of_bonding": 2, "is_polar": false, "nearest_neighbours_Å": {"Pd–S": 2.33, "Pd–Se": 2.46, "Ta–S": 2.48}, "neighbours": {"Pd": "2 S at 2.33 Å, 2 Se at 2.46 Å, 4 Ta at 3.30 Å and 2 Pd at 3.31 Å [PdS₂Se₂ square, angles 84 to 96°]", "Ta": "5 S (2 at 2.48, 2 at 2.49 and 1 at 2.60 Å), 2 Se at 2.62 Å, 2 Pd at 3.30 Å and 2 Ta at 3.31 Å", "Se": "1 Pd at 2.46 Å and 2 Ta at 2.62 Å", "S1": "1 Pd at 2.33 Å and 2 Ta at 2.48 Å", "S2": "3 Ta (2 at 2.49 and 1 at 2.60 Å)"}, "lowest_mixture_of_other_formulas": [{"formula": "Ta2PdS6", "space_group": "C2/m", "share_of_atoms": 0.5, "formation_energy_eV_per_atom": -0.983, "structure_is_from": "the Materials Project"}, {"formula": "Ta2PdSe4S2", "space_group": "C2/m", "share_of_atoms": 0.5, "formation_energy_eV_per_atom": -0.857, "structure_is_from": "OQMD"}], "energy_above_that_mixture_meV_per_atom": -6}, "notes_on_the_results": {"notes": ["DFT reaches this structure both by itself and after a learned potential has taken the relaxation's first steps. No distortion of lower symmetry was looked for, except any that an order of spins or orbitals brings, so the crystal may be unstable against one.", "Through its 2 Se and 2 S, Pd shares edges with 4 Ta. Through its 2 Se and 5 S, Ta shares faces with 2 Ta, and edges with 2 Pd and 2 Ta.", "The strongest bonds, judged by their lengths, form layers, and the shortest contact between those is S–S at 3.50 Å.", "The formation energy is relative to fcc Pd (ferromagnetic in r²SCAN+rVV10, unlike the real metal; the moments lower that metal by about 10 meV per Pd atom), bcc Ta, trigonal Se and orthorhombic S₈.", "No lower state came from starting with parallel spins.", "It has no gap, as the valence and conduction bands overlap, by at least 0.49 eV.", "With spin–orbit coupling it has no gap, as the valence and conduction bands overlap by at least 0.44 eV. Without it there is none, as they overlap by at least 0.49 eV. The two overlaps come from different k-points, so a change in them needn't all be the coupling's."]}, "run_times": {"relaxation_and_ground_state": ["The learned potential PET-MAD, first guess at the structure, which DFT may not use (9 atoms): 12 s on 4 vCPUs (AMD EPYC).", "r²SCAN+rVV10 single point, 3 runs (9 atoms): from 10 s (54 k-points, spin-polarised) to 19 s (48 k-points, spin-polarised) on 4 vCPUs (AMD EPYC), summing to 44 s.", "r²SCAN+rVV10 single point, 2 runs (9 atoms, 225 k-points, spin-polarised, light settings): 7 to 9 s each on 16 vCPUs (AMD EPYC).", "r²SCAN+rVV10 relaxation, 4 runs (9 atoms): from 9 s (108 k-points, 4 steps) to 20 s (480 k-points, 5 steps) on 16 vCPUs (AMD EPYC), summing to 60 s.", "r²SCAN+rVV10 single point with band energies, 4 runs (9 atoms, 288 k-points): from 7 s (bands at 20 k-points) to 22 s (bands at 1,216 k-points) on 16 vCPUs (AMD EPYC), summing to 50 s.", "r²SCAN+rVV10 single point with density of states (9 atoms, 108 k-points, 864-point k-mesh for the density of states): 9 s on 16 vCPUs (AMD EPYC).", "r²SCAN+rVV10+SOC single point with density of states (9 atoms, 108 k-points, 864-point k-mesh for the density of states): 28 s on 16 vCPUs (AMD EPYC).", "r²SCAN+rVV10+SOC single point with band energies (9 atoms, 108 k-points, bands at 13 k-points): 15 s on 16 vCPUs (AMD EPYC).", "Together these used 51 vCPU-minutes."]}}